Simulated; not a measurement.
{"formula": "KNaIn2Cl8", "space_group": "I-4", "property": "relaxed structure and formation energy", "method": {"name": "r²SCAN+rVV10", "program": "dft"}, "notes": ["A learned potential took the relaxation's first steps, and DFT finished it. No distortion of lower symmetry was looked for, except any that an order of spins or orbitals brings, so the crystal may be unstable against one.", "The hull is built from a list of measured and predicted phases of these elements, in the same method. Most of those were relaxed by a learned potential and then loosely by DFT, which in a few left the potential's cell as it was.", "A label such as In1 counts that element's sites, in the structure's order.", "The formation energy is relative to bcc K, bcc Na, fcc In and Cl₂ molecules.", "Our list of phases has no other structure of this formula, so none was compared.", "The gap of a halide in r²SCAN+rVV10 is typically 25 to 35% too narrow, by our tests."], "structure": {"cell": {"a": 6.656, "c": 14.691}, "sites": [["K", "2a", 0, 0, 0], ["Na", "2c", 0, 0.5, 0.25], ["In", "2b", 0, 0, 0.5], ["In", "2d", 0, 0.5, 0.75], ["Cl", "8g", 0.1653, 0.2498, 0.4106], ["Cl", "8g", 0.177, 0.7538, 0.8327]], "relaxed_in": "r²SCAN+rVV10", "before_relaxation": {"source": "a calculated one from the Alexandria database", "space_group": "I-4", "cell": {"a": 6.797, "c": 15.594}, "sites": [["K", "2a", 0, 0, 0], ["Na", "2c", 0, 0.5, 0.25], ["In", "2b", 0, 0, 0.5], ["In", "2d", 0, 0.5, 0.75], ["Cl", "8g", 0.1575, 0.2495, 0.4148], ["Cl", "8g", 0.17, 0.7536, 0.8288]]}}, "values": {"formation_energy_eV_per_atom": -1.697, "energy_above_hull_meV_per_atom": 38, "cohesive_energy_eV_per_atom": 3.18, "band_gap_eV": 3.94, "gap_is_direct": true, "least_direct_gap_eV": 3.94, "density_g_per_cm3": 2.94, "volume_Å3_per_atom": 27.12, "magnetic_order": "none", "dimensions_of_bonding": 3, "is_polar": false, "nearest_neighbours_Å": {"In–Cl": 2.39, "Na–Cl": 2.96, "K–Cl": 3.08}, "neighbours": {"K": "8 Cl (4 at 3.08 and 4 at 3.18 Å) [KCl₈ triangular dodecahedron]", "Na": "8 Cl (4 at 2.96 and 4 at 3.09 Å) [NaCl₈ triangular dodecahedron]", "In1": "4 Cl at 2.39 Å [InCl₄ tetrahedron]", "In2": "4 Cl at 2.39 Å [InCl₄ tetrahedron, angles 105 to 119°]", "Cl1": "1 In at 2.39 Å, 1 K at 3.08 Å and 1 Na at 3.09 Å", "Cl2": "1 In at 2.39 Å, 1 Na at 2.96 Å and 1 K at 3.18 Å"}, "lowest_mixture_of_other_formulas": [{"formula": "InCl3", "space_group": "C2/m", "share_of_atoms": 0.444, "formation_energy_eV_per_atom": -1.461, "structure_is_by_analogy": true}, {"formula": "K2NaInCl6", "space_group": "P2_1/c", "share_of_atoms": 0.417, "formation_energy_eV_per_atom": -1.98, "structure_is_from": "Alexandria"}, {"formula": "Na3InCl6", "space_group": "P-31c", "share_of_atoms": 0.139, "formation_energy_eV_per_atom": -1.877, "structure_is_from": "the Materials Project"}], "energy_above_that_mixture_meV_per_atom": 38}, "notes_on_the_results": {"notes": ["Through its 8 Cl, Na shares corners with 8 In. Through its 4 Cl, each In shares corners with 4 Na. That count leaves out K.", "No moments survive from a start with parallel spins.", "The band gap is direct, at Γ. The valence bands are as high at the zone-boundary point k = (0, 0, 1), to within 0.01 eV. Here k is in the reciprocal axes of the conventional cell."], "on_the_method": {"known_error": "On compounds with a large volume per atom in our tests, it missed measured formation enthalpies by 0.06 eV per atom and volumes by 1.7% on average. Its competing phases and elements may have used any of our builds. Put on one zero, their energies agreed within 0.13 meV per atom in nine of ten, but about one magnetic run in fifty ended in another state."}}, "run_times": {"relaxation_and_ground_state": ["The learned potential PET-MAD, first guess at the structure, which DFT may not use (12 atoms): 10 s on 4 vCPUs (AMD EPYC).", "r²SCAN+rVV10 single point, 2 runs (12 atoms): 18 s (32 k-points, spin-polarised) and 20 s (128 k-points) on 4 vCPUs (Intel Xeon).", "r²SCAN+rVV10 relaxation (12 atoms, 32 k-points, 6 steps): 19 s on 4 vCPUs (Intel Xeon).", "r²SCAN+rVV10 single point with band energies (12 atoms, 32 k-points, bands at 49 k-points): 4 s on 16 vCPUs (AMD EPYC).", "r²SCAN+rVV10 single point with band energies (12 atoms, 32 k-points, bands at 6 k-points): 9 s on 4 vCPUs (Intel Xeon).", "Together these used 6.1 vCPU-minutes."]}}